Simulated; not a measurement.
{"formula": "MnPd6Sn", "space_group": "P4/mmm", "property": "magnetic ground state among collinear orders", "method": {"name": "r²SCAN", "program": "dft", "known_error": "On metals of V to Ni other than oxides and halides in our tests, it told rightly whether a magnet has a net moment or is an antiferromagnet in 82 of 96, made strong magnets' net moments 14% too large on average, and gave moments to 13 of 22 that have no magnetic order. Its competing phases and elements may have used any of our builds. Put on one zero, their energies agreed within 0.13 meV per atom in nine of ten, but about one magnetic run in fifty ended in another state."}, "notes": ["The moments are spins alone, and a site's is that within a sphere whose radius is about 0.4 of its atom's shortest bond.", "A label such as Pd1 counts that element's sites, in the structure's order.", "The values with spin–orbit coupling rest on a further run, with no atom moved and the spins started along c. All the others leave it out.", "Moments that are too large can reverse the polarisation's sign, as they do in iron.", "In our tests r²SCAN made most magnetic metals' net moments too large, a few by over half. A weak moment can be several times too large, and even a large one may not be real."], "caution": "Some of these results are doubtful; see the notes after them.", "structure": {"cell": {"a": 3.976, "c": 7.812}, "sites": [["Mn", "1a", 0, 0, 0], ["Pd", "1c", 0.5, 0.5, 0], ["Pd", "1d", 0.5, 0.5, 0.5], ["Pd", "4i", 0, 0.5, 0.2451], ["Sn", "1b", 0, 0, 0.5]], "relaxed_in": "r²SCAN", "starting_structure": "a calculated one from the Alexandria database"}, "values": {"magnetic_order": "ferromagnetic", "kind_of_order_is_decided_in_this_method": true, "net_moment_μB_per_formula_unit": 4.71, "magnetisation_T": 0.44, "site_moments_μB": {"Mn": 4.18, "Pd1": 0.16, "Pd2": 0.05, "Pd3": 0.09}, "spin_polarisation_at_fermi_level_percent": -7, "with_spin_orbit": {"sizes_of_spin_moments_μB": {"Mn": 4.18}, "net_spin_moment_μB_per_formula_unit": 4.6}, "without_it_on_the_same_k_points": {"sizes_of_spin_moments_μB": {"Mn": 4.18}, "net_spin_moment_μB_per_formula_unit": 4.61}, "list_of_orders": [{"order": "parallel spins", "energy_meV_per_magnetic_atom": 0}, {"order": "spins opposed in none of the Mn–Mn pairs at 3.98 Å and half at 7.81 Å", "energy_meV_per_magnetic_atom": 19.6}, {"order": "spins opposed in none of the Mn–Mn pairs at 3.98 Å and all at 7.81 Å", "energy_meV_per_magnetic_atom": 43}, {"order": "spins opposed in half of the Mn–Mn pairs at 3.98 Å and none at 7.81 Å", "energy_meV_per_magnetic_atom": 63}, {"order": "spins opposed in all of the Mn–Mn pairs at 3.98 Å and none at 7.81 Å", "energy_meV_per_magnetic_atom": 68}]}, "ground_state": {"method": "r²SCAN", "program": "dft", "energy_above_hull_meV_per_atom": 13}, "notes_on_the_results": {"notes": ["By their coarse meshes of k-points, the list's energies can be several meV off.", "The polarisation is averaged over about 0.1 eV, and is negative since it favours the minority spin.", "This is the lowest state found from seven collinear starts. The list's distances and energies, per Mn, are from rougher runs with fewer k-points, on the structure relaxed from parallel spins. With the full k-points, and relaxed only where that promised a gain, the best other state of short period (spins opposed in none of the pairs at 3.98 Å and all at 7.81 Å) lies 44 meV per Mn higher. An order that turns over less often, as with two layers up and two down, or unevenly, as with one spin in four, lies closer to parallel spins, at +17.8 meV per Mn with the full k-points, but isn't counted as the best other state. The list leaves out further states, from +68 up."]}}